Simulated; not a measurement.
{"formula": "Zr2Ni3In5", "space_group": "Cmc2_1", "property": "electric field gradients and quadrupole couplings", "method": {"name": "r²SCAN", "program": "our DFT code", "known_error": "In our tests on 74 crystals, 83 quadrupole couplings of various elements lay typically 10% from the measured ones, and within 25% four times in five, though small ones can be far off."}, "notes": ["The gradients are for atoms at rest. Vzz is the tensor's principal value of largest size. A coupling is the size of eQVzz/h, for the isotope's tabulated quadrupole moment Q (Stone, IAEA, INDC(NDS)-0833, 2021). A site's number counts its element's sites in the structure's order.", "Spin–orbit coupling is left out, which can move the gradients at and beside In. In our tests it moved some heavy elements' by next to nothing, and Bi's in Bi₂Se₃ by over half."], "caution": "Some of these results are doubtful; see the notes after them.", "values": {"sites": {"Zr1": {"Vzz_1e21_V_per_m2": -4.61, "asymmetry": 0.78, "isotope": "91Zr", "quadrupole_coupling_size_MHz": 19.6, "highest_NQR_line_MHz": 5.38}, "Zr2": {"Vzz_1e21_V_per_m2": 5.4, "asymmetry": 0.71, "isotope": "91Zr", "quadrupole_coupling_size_MHz": 23.0, "highest_NQR_line_MHz": 6.38}, "Ni1": {"Vzz_1e21_V_per_m2": 2.16, "asymmetry": 0.77, "isotope": "61Ni", "quadrupole_coupling_size_MHz": 8.46, "highest_NQR_line_MHz": 4.63}, "Ni2": {"Vzz_1e21_V_per_m2": 1.13, "asymmetry": 0.81, "isotope": "61Ni", "quadrupole_coupling_size_MHz": 4.42, "highest_NQR_line_MHz": 2.44}, "Ni3": {"Vzz_1e21_V_per_m2": 0.92, "asymmetry": 0.38, "isotope": "61Ni", "quadrupole_coupling_size_MHz": 3.62, "highest_NQR_line_MHz": 1.85}, "In1": {"Vzz_1e21_V_per_m2": 16.1, "asymmetry": 0.46, "Vzz_axis": "at 86° to its shortest bond (to Ni)", "isotope": "115In", "quadrupole_coupling_size_MHz": 300, "highest_NQR_line_MHz": 49.2}, "In2": {"Vzz_1e21_V_per_m2": 6.45, "asymmetry": 0.51, "Vzz_axis": "at 47° to its shortest bond (to Ni)", "isotope": "115In", "quadrupole_coupling_size_MHz": 120, "highest_NQR_line_MHz": 19.6}, "In3": {"Vzz_1e21_V_per_m2": 9.02, "asymmetry": 0.28, "Vzz_axis": "at 39° to its shortest bond (to Ni)", "isotope": "115In", "quadrupole_coupling_size_MHz": 168, "highest_NQR_line_MHz": 27.9}, "In4": {"Vzz_1e21_V_per_m2": -11.9, "asymmetry": 0.07, "Vzz_axis": "at 19° to its shortest bond (to Ni)", "isotope": "115In", "quadrupole_coupling_size_MHz": 223, "highest_NQR_line_MHz": 37.1}, "In5": {"Vzz_1e21_V_per_m2": 8.03, "asymmetry": 0.45, "Vzz_axis": "along c (towards a neighbouring Ni)", "isotope": "115In", "quadrupole_coupling_size_MHz": 150, "highest_NQR_line_MHz": 24.6}}}, "structure": {"cell": {"a": 4.222, "b": 25.482, "c": 6.832}, "sites": [["Zr", "4a", 0, 0.0249, 0], ["Zr", "4a", 0, 0.3294, 0.0623], ["Ni", "4a", 0, 0.1074, 0.7544], ["Ni", "4a", 0, 0.275, 0.5667], ["Ni", "4a", 0, 0.4553, 0.7672], ["In", "4a", 0, 0.0954, 0.3718], ["In", "4a", 0, 0.2062, 0.8508], ["In", "4a", 0, 0.21, 0.2769], ["In", "4a", 0, 0.378, 0.5165], ["In", "4a", 0, 0.4496, 0.1622]], "relaxed_in": "r²SCAN", "starting_structure": "a guess, made by putting other elements into a known structure and scaling its cell"}, "ground_state": {"method": "r²SCAN", "program": "our DFT code", "energy_above_hull_meV_per_atom": 66, "magnetic_order": "none"}, "notes_on_the_results": {"notes": ["By Löwdin's projections, In1's p orbital along the axis of Vzz holds 0.65 electrons, and the two across it 0.87 each on average; In3's p orbital along the axis of Vzz holds 0.70 electrons, and the two across it 0.81 each on average; In4's p orbital along the axis of Vzz holds 0.85 electrons, and the two across it 0.70 each on average. These counts move charge from anions to cations, so they compare only between sites with like neighbours, and to about 0.03 electron. In our tests such counts followed large changes of a gradient, but not always those of about 10%.", "The gradient at Ni1, Ni2 and Ni3 is less sure than the known error says. In our repeats of gradients over 0.3 × 10²¹ V/m² that passed our other checks, our DFT code's and VASP's sizes differed by over a quarter at 17 of 48 sites of Ni and 12 of 44 of Ir, against 4% of all others.", "At Zr1, Zr2, Ni1, Ni2 and Ni3, a coarser mesh of k-points may change the gradient by up to a quarter, or by 0.04 × 10²¹ V/m² where it is small.", "Where the asymmetry is near 1, Vzz's sign and axis say little."]}, "run_times": {"this_property": ["Our DFT code, r²SCAN single point with electric field gradients, 2 runs (20 atoms): 50 s (288 k-points) and 3.1 min (560 k-points) on 16 vCPUs (Intel Xeon).", "Our DFT code, r²SCAN single point (20 atoms, 288 k-points): 70 s on 16 vCPUs (Intel Xeon).", "Together these used 82 vCPU-minutes."]}}